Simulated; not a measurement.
{"formula": "Na3InPa2Te6", "space_group": "C2/m", "property": "effective masses", "method": {"name": "r²SCAN+rVV10 without spin–orbit coupling or phonons, as the bare bands' conductivity masses, averaged over each edge's carriers at 300 K", "program": "The DFT code and BoltzTraP2 26.3.1"}, "notes": ["A carrier's mass is the harmonic mean over directions.", "The distance to the next band is the least at one k-point, among the states within 0.1 eV of the edge.", "The masses are averaged over magnetic domains.", "The moments are held in their order, which a real crystal may have lost at 300 K. Another order, even of nearly the same energy, can halve or double a heavy mass.", "In reality an actinide's 5f bands are much changed by spin–orbit coupling and by correlation, which are left out, so the figures for any edge that is made of them are only a rough guide.", "The remaining notes are on the crystal's structure and ground state.", "Few compounds of Pa have been made, so a missing competing phase is likelier than usual.", "A partly filled 5f shell has several states in r²SCAN, and a calculation can end in one that is up to 0.1 eV per atom above the lowest, with another gap and another ranking of the magnetic orders.", "r²SCAN+rVV10 can choose the wrong magnetic order, or give one to a crystal that really has none."], "caution": "Some of these results are doubtful; see the notes after them.", "values": {"electron_mass_mₑ": 8.0, "electron_masses_by_direction_mₑ": {"at 4° from the normal to the ab plane": 5.5, "along b": 6.2, "at 4° from a": 33}, "electron_density_of_states_mass_mₑ": 5.8, "effective_density_of_conduction_states_at_300_K_per_cm3": 3.5e+20, "distance_to_the_next_conduction_band_of_its_spin_eV": 0.01, "hole_mass_mₑ": 1.0, "hole_masses_by_direction_mₑ": {"at 2° from c": 0.62, "along b": 0.88, "at 2° from the normal to the bc plane": 9.5}, "hole_density_of_states_mass_mₑ": 2.6, "effective_density_of_valence_states_at_300_K_per_cm3": 1e+20, "distance_to_the_next_valence_band_of_its_spin_eV": 0.21}, "structure": {"cell": {"a": 19.422, "b": 4.507, "c": 9.175, "beta": 100.15}, "sites": [["Na", "2a", 0, 0, 0], ["Na", "4i", 0.3444, 0, 0.6574], ["In", "2c", 0, 0, 0.5], ["Pa", "4i", 0.3364, 0, 0.1648], ["Te", "4i", 0.1703, 0, 0.079], ["Te", "4i", 0.1732, 0, 0.6088], ["Te", "4i", 0.4901, 0, 0.2376]], "relaxed_in": "r²SCAN+rVV10", "starting_structure": "a calculated one from the Alexandria database"}, "ground_state": {"method": "r²SCAN+rVV10", "program": "dft", "energy_above_hull_meV_per_atom": 56, "magnetic_order": "antiferromagnetic"}, "notes_on_the_results": {"notes": ["The gap of these bands, 0.30 eV, is well under HSE06's, 0.51, so their edges may be other states than the real ones, or have other shapes.", "The magnetic cell is twice as large as the crystal's primitive cell. That folds the bands, so the next band can be the same one, brought from another wavevector.", "The remaining notes are on the crystal's structure and ground state.", "The ground state's moments on protactinium are the spins alone, without the orbital moments that spin–orbit coupling brings. The real moments on protactinium, and their order, may be quite different, or they may vanish.", "The ground state's band edges weren't searched for again with spin–orbit coupling, so its gap with that may be too wide.", "In r²SCAN+rVV10, a gap as narrow as this crystal's is often half the real one, or less."], "on_the_method": {"known_error": "We have no test on magnets or on bands as narrow as its electrons', whose masses depend strongly on the functional, and whose real carriers often hop as small polarons."}}, "run_times": {"this_property": ["r²SCAN+rVV10 single point with band energies, 7 runs (24 atoms, 60 k-points, spin-polarised): from 1.8 min (bands at 38 k-points) to 9.2 min (bands at 320 k-points) on 16 vCPUs (Intel Xeon), summing to 35 min.", "BoltzTraP2, band interpolation and Boltzmann transport (24 atoms, 24 bands, 643 irreducible k-points): 40 s on 4 vCPUs (AMD EPYC).", "Together these used 9.5 vCPU-hours."]}}